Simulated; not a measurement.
{"film": "amorphous In–Zn oxide (In:Zn = 1:1)", "defect": "one added H", "method": "Plane-wave PAW DFT in VASP 6.6.1, with the potentials In_d, Ga_d_GW, Zn, O and H, at 450 eV, in a periodic amorphous cell of about 72 metal atoms, made self-consistent at the one k-point (¼, ¼, ¼). Each run begins with a rough one in PBEsol, which in a charged cell gives a BRMIX warning, as it starts from neutral atoms. Every run is a single point at a structure that r²SCAN relaxed in our DFT code, in a cell that a learned potential had quenched. A defect's structure is a minimum from a search about one site. It needn't be the lowest there, nor its charge the stable one. The cell has one defect for about 100 O, and a uniform background cancels any charge. Its O are matched to the perfect film's by the least movement, which also names any vacant site, and a distance from the defect is from the nearest of that site and its H. The O K edge is the absorption of X-rays by one O's 1s electron, in the dipole approximation, as the mean of three polarisations. The cell is made self-consistent, without spin, with a whole 1s electron or half of one taken from that O and from the cell, in the meta-GGA r²SCAN or LAK. With that density held, the empty levels are found at four special k-points. A line's energy is its level, plus the cost in total energy of the whole hole in the same functional, plus one constant for each method, which puts crystalline ZnO's highest peak at 537.6 eV, the median of seven published spectra, which span 1.1 eV. Lines are Gaussians, 1 eV wide at half height, and there are no vibrations or excitations of a second electron. Everything is for 528 to 548 eV. The edge is where the cross-section first reaches 0.25 Mb, the mean energy is weighted by it, and a peak is a maximum that stands out by 3% of the highest. An initial-state shift is the depth of r²SCAN's 1s level with no hole, less the mean in the perfect cell. For that, the levels of the half of the atoms that lie furthest from the defect are aligned with the perfect cell's. The O is the hydroxyl's, or at a vacancy the one within 4 Å whose level the vacancy changes most, up or down. It's compared with the O at the same site of the perfect film. A film's spectrum would be the mean over all its O. The initial-state shifts aren't corrected for the charged defect's periodic images or background. In, Ga and Zn count as bonded to O within 2.65, 2.35 and 2.5 Å, and to H within 2.45, 2.2 and 2.25, and H to O within 1.3.", "film's_making": "The film is modelled by 7 cubic, periodic and stoichiometric cells of 162 atoms, with no surface and no hydrogen of their own. A learned potential cooled each from a melt, at 10 K/ps from 1,900 to 700 K, at no pressure. 5 more of this film's cells were dropped for beginning to crystallise. r²SCAN relaxed the cells to zero pressure, though a cube keeps a shear stress of about 1 GPa, and aged them: it put a vacancy (neutral, and +2) or a proton at each O, or a hydride beside each metal atom, relaxed, undid that and relaxed again, and kept any form that was over 0.04 eV lower with no O–O or metal–metal bond. A wider search can still find lower ones. A sputtered or ALD film isn't made so, and its structure may differ.", "known_errors": "At three sites in r²SCAN with a whole hole, a 3×3×3 mesh in place of the four k-points changed the cross-section by 1% on average, and moved the edge and peaks by at most 0.1 eV, though a faint peak can come or go. No larger cell was tried, and no second code has repeated a spectrum.", "lab_check": "Six measured peaks of crystalline β-Ga₂O₃, In₂O₃ and Mg(OH)₂ were compared with our nearest ones. On the scale that we had fixed beforehand, from the highest peaks of ZnO and MgO, r²SCAN's with a whole hole were 1.0 eV off on average, or 30% of the peaks' spacing, which misses our bar of 15%. That matched different peaks of MgO, so after seeing the spectra we set the scale here on ZnO alone. On it the miss is 0.5 eV (15%) with a whole hole in either functional, which is no fresh test. Half a hole does as well on the oxides, but gives no separate first peak in the hydroxide. The heights weren't checked, and we found no measured spectrum of a film like these or of a defect.", "series": "O K edges: added H atoms in amorphous In–Zn oxide (In:Zn = 1:1)", "cell": {"name": "cell 7, site 131", "atoms_with_no_defect": "In36 Zn36 O90", "side_Å": 12.81, "film's_density_g/cm³": 6.32}, "charge": "+1", "hydrogen_is": "a hydroxyl", "atoms_within_4_Å_of_the_defect_or_described_below,_by_their_numbers_in_this_cell,_xyz_in_Å": "H 162: 0.00 0.00 0.00; O 117: -0.43 -0.78 -0.41; O 158: 0.79 1.83 0.48; O 139: -0.58 -0.21 2.32; In 18: -0.41 -2.13 1.40; In 10: -2.22 0.12 -1.49; In 5: 2.25 1.16 -0.98; In 6: -1.32 2.43 0.64; In 25: 0.75 -1.56 -2.31; O 121: -1.53 2.13 -1.39; O 131: 1.02 1.05 -2.67; O 126: 2.52 -1.01 -1.38; In 4: 0.80 1.38 2.64; O 90: -3.05 1.15 0.64; O 113: -1.19 -1.00 -3.02; Zn 41: -2.62 0.12 2.24; O 82: 1.48 -3.08 1.20; Zn 40: -0.10 2.63 -2.62; Zn 53: 2.83 -2.59 -0.18; O 106: -1.72 -3.44 0.33; O 89: -0.96 2.71 2.67; O 149: 2.43 -0.13 3.12", "O": "atom 117", "is": "a hydroxyl's O", "neighbours_(and_how_many_O_each_metal_has)": "In at 2.26 Å (5 O), In at 2.27 Å (6 O), In at 2.37 Å (6 O); H at 0.978 Å", "from_the_defect_Å": 0.98, "in_the_perfect_film": "In at 2.12 Å (5 O), In at 2.14 Å (6 O), In at 2.16 Å (5 O)", "moved_from_there_Å": 0.17, "initial-state_shift_in_r²SCAN_eV": 1.33, "of_which_the_change_from_the_perfect_film_eV": 1.57, "absorption_in_the_perfect_film": {"cross-section_in_Mb_at_every_0.5_eV_from_528_eV": {"r²SCAN, whole hole": "0.00 0.00 0.00 0.01 0.03 0.09 0.25 0.54 0.84 0.99 1.01 0.84 0.59 0.44 0.42 0.46 0.57 0.66 0.63 0.58 0.57 0.57 0.60 0.67 0.65 0.57 0.50 0.45 0.42 0.40 0.38 0.38 0.36 0.32 0.28 0.26 0.26 0.27 0.29 0.33 0.35", "r²SCAN, half a hole": "0.00 0.00 0.01 0.03 0.08 0.18 0.35 0.56 0.78 1.03 1.18 1.03 0.71 0.52 0.50 0.60 0.74 0.76 0.70 0.70 0.67 0.65 0.73 0.79 0.79 0.76 0.68 0.58 0.52 0.48 0.47 0.44 0.40 0.35 0.32 0.31 0.30 0.31 0.33 0.36 0.38", "LAK, whole hole": "0.00 0.00 0.00 0.01 0.03 0.10 0.25 0.55 0.84 0.97 0.98 0.83 0.59 0.45 0.42 0.45 0.55 0.64 0.62 0.57 0.55 0.55 0.58 0.65 0.64 0.56 0.49 0.45 0.41 0.40 0.38 0.37 0.35 0.31 0.27 0.25 0.26 0.27 0.30 0.33 0.35"}, "peaks_in_eV_(and_Mb)": {"r²SCAN, whole hole": "532.8 (1.02), 536.6 (0.66), 539.7 (0.68)", "r²SCAN, half a hole": "533.0 (1.18), 536.3 (0.77), 539.7 (0.79)", "LAK, whole hole": "532.8 (1.00), 536.6 (0.64), 539.7 (0.66)"}, "edge_eV": {"r²SCAN, whole hole": 531.0, "r²SCAN, half a hole": 530.74, "LAK, whole hole": 530.99}, "mean_energy_eV": {"r²SCAN, whole hole": 538.02, "r²SCAN, half a hole": 538.05, "LAK, whole hole": 538.02}}, "absorption_with_the_defect": {"cross-section_in_Mb_at_every_0.5_eV_from_528_eV": {"r²SCAN, whole hole": "0.00 0.00 0.00 0.00 0.00 0.00 0.00 0.00 0.01 0.05 0.14 0.38 0.75 1.03 1.14 1.08 1.03 0.99 0.85 0.81 0.92 0.99 0.94 0.82 0.70 0.62 0.58 0.52 0.45 0.41 0.38 0.37 0.38 0.37 0.33 0.29 0.29 0.29 0.27 0.26 0.27", "r²SCAN, half a hole": "0.00 0.00 0.00 0.00 0.00 0.00 0.00 0.01 0.03 0.08 0.19 0.39 0.61 0.85 1.01 0.92 0.75 0.70 0.71 0.82 1.02 1.14 1.17 1.17 1.04 0.94 0.89 0.77 0.66 0.58 0.53 0.53 0.52 0.44 0.35 0.33 0.34 0.33 0.31 0.31 0.29", "LAK, whole hole": "0.00 0.00 0.00 0.00 0.00 0.00 0.00 0.00 0.01 0.04 0.12 0.32 0.69 1.02 1.19 1.17 1.09 1.02 0.87 0.78 0.86 0.94 0.92 0.80 0.68 0.60 0.57 0.53 0.46 0.41 0.38 0.36 0.36 0.37 0.35 0.30 0.28 0.29 0.27 0.25 0.26"}, "peaks_in_eV_(and_Mb)": {"r²SCAN, whole hole": "535.0 (1.14), 538.5 (0.99)", "r²SCAN, half a hole": "535.0 (1.01), 539.3 (1.19)", "LAK, whole hole": "535.1 (1.20), 538.7 (0.94)"}, "edge_eV": {"r²SCAN, whole hole": 533.27, "r²SCAN, half a hole": 533.16, "LAK, whole hole": 533.37}, "mean_energy_eV": {"r²SCAN, whole hole": 538.9, "r²SCAN, half a hole": 539.46, "LAK, whole hole": 538.91}}, "change_from_the_perfect_film_eV": {"edge": {"r²SCAN, whole hole": 2.27, "r²SCAN, half a hole": 2.43, "LAK, whole hole": 2.38}, "mean energy": {"r²SCAN, whole hole": 0.88, "r²SCAN, half a hole": 1.41, "LAK, whole hole": 0.9}}, "run_times": ["r²SCAN ground state, with core levels and field gradients, in VASP, 2 runs (162 to 163 atoms): 746 to 870 s each on 16 vCPUs (AMD EPYC, Intel Xeon).", "r²SCAN single point with a core hole, and its absorption at that density, in VASP, 2 runs (162 to 163 atoms): 2,257 to 2,510 s each on 16 vCPUs (AMD EPYC, Intel Xeon).", "r²SCAN single point with half a core hole, and its absorption at that density, in VASP, 2 runs (162 to 163 atoms): 1,768 to 1,805 s each on 16 vCPUs (AMD EPYC, Intel Xeon).", "LAK single point with a core hole, and its absorption at that density, in VASP, 2 runs (162 to 163 atoms): 1,945 to 1,948 s each on 16 vCPUs (AMD EPYC).", "LAK ground state, with core levels and field gradients, in VASP, 2 runs (162 to 163 atoms): 720 to 999 s each on 16 vCPUs (AMD EPYC)."]}